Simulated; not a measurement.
{"formula": "RaBrCl", "space_group": "Pnma", "property": "refractive index and optical absorption", "method": {"name": "r²SCAN+rVV10 by independent particles, moved to HSE06's gap, without excitons, local fields, phonons or spin–orbit coupling", "program": "dft", "known_error": "In our tests on 54 crystals with direct gaps over 1.2 eV, it missed the refractive index measured below the gap by 3% on average, while Abbe numbers were about a quarter too high, and absorption near the edge was often only half the measured."}, "notes": ["The onsets rest on HSE06's gap, which is too narrow in such halides, and leave out excitons, which lower a real edge and so take back part of that error. In our tests on five, that gap lay from 1.5 eV under the measured edge of absorption to 0.3 above it.", "The remaining notes are on the crystal's structure and ground state.", "Rough estimates, from structures that learned potentials relaxed, put some other structures of this formula higher, and DFT didn't calculate them.", "Nearly all the compounds of Ra from which the hull is built are copies of like elements' compounds, so a missing competing phase is likelier than usual.", "The gap of a halide in r²SCAN+rVV10 is typically 25 to 35% too narrow, by our tests.", "With spin–orbit coupling a gap in r²SCAN+rVV10 is usually too narrow, so it needn't be nearer the real one than the gap without."], "caution": "Some of these results are doubtful; see the notes after them.", "values": {"refractive_index_at_long_wavelengths": 1.83, "electronic_permittivity": 3.34, "refractive_index_at_589_nm": 1.86, "refractive_index_at_589_nm_by_polarisation": {"along a": 1.85, "along b": 1.86, "along c": 1.86}, "birefringence_at_long_wavelengths": 0.007, "birefringence_at_589_nm": 0.008, "abbe_number": 40, "onset_of_direct_absorption_at_1_per_μm_eV": 5.95, "onset_above_band_gap_eV": 0.16, "onset_of_direct_absorption_at_10_per_μm_eV": 6.64, "direct_absorption_at_589_nm_per_μm": 0, "efficiency_of_an_ideal_solar_cell_0.5_μm_thick_by_direct_absorption_percent": 0.0}, "structure": {"cell": {"a": 8.302, "b": 4.933, "c": 9.706}, "sites": [["Ra", "4c", 0.2375, 0.25, 0.1211], ["Br", "4c", 0.4696, 0.25, 0.8259], ["Cl", "4c", 0.3563, 0.25, 0.4327]], "relaxed_in": "r²SCAN+rVV10", "starting_structure": "a guess, made by putting other elements into another crystal's structure, with its cell estimated from like compounds, by learned potentials and a fit to DFT's volumes"}, "ground_state": {"method": "r²SCAN+rVV10", "program": "dft", "energy_above_hull_meV_per_atom": 0, "magnetic_order": "none"}, "notes_on_the_results": {"notes": ["Every transition is moved up by 0.61 eV, which makes the least direct gap 5.79 eV, as in HSE06. That is also its band gap.", "The transition across r²SCAN+rVV10's least direct gap, at Γ, is forbidden or nearly so: its Kane energy 2|p|²/m is under 0.01 eV. The first transition at that point whose mean Kane energy is 1 eV or more lies 0.08 eV higher.", "Some polarisation reaches 1 per μm at 5.88 eV, and at 6.02 eV all of them do, a spread of 0.14 eV. By axis, it is first reached at 5.97 eV along a, 6.02 eV along b and 5.88 eV along c.", "Up to 13 eV, the mean ε₂, smoothed by 0.1 eV, has a peak of 6.5 at 8.0 eV.", "Spin–orbit coupling, which is left out, narrows the least direct gap by 0.18 eV, and may move the onsets by as much."]}, "run_times": {"this_property": ["HSE06 single point with band energies (12 atoms, 16 k-points, bands at 4 k-points): 38 s on 16 vCPUs (Intel Xeon).", "r²SCAN+rVV10 single point with independent-particle optics, 2 runs (12 atoms, 54 k-points): 92 s (1 k-point for the optics, 58 empty bands) and 4.1 min (89 empty bands, k·p interpolation between the k-points) on 4 vCPUs.", "Together these used 33 vCPU-minutes."]}}